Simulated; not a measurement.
{"formula": "TiC", "space_group": "Fm-3m", "property": "relaxed structure and ground state", "method": {"name": "vdW-DF2", "program": "VASP 6.6.1", "in_general": "The crystal is relaxed with density functional theory in VASP, a plane-wave PAW code, using vdW-DF2, a nonlocal van der Waals functional, with spin. DFT starts from a learned potential's guess (PET-MAD or PET-OMat) where that lies near the starting structure, and from the starting structure too where the guess goes far. A few collinear magnetic orders are tried wherever a moment survives, and the relaxation keeps the starting symmetry unless such an order lowers it. All this is at 0 K, for perfectly ordered crystals, without zero-point energy, spin–orbit coupling or a Hubbard U. VASP gives the energies, forces and stresses, and our own optimiser moves the atoms and the cell, with the stress corrected for the finite cutoff."}, "values": {"volume_Å3_per_atom": 10.7, "density_g_per_cm3": 4.65, "formation_energy_eV_per_atom": -0.774, "band_gap_eV": 0.0, "magnetic_order": "none"}, "structure": {"cell": {"a": 4.406}, "sites": [["Ti", "4a", 0, 0, 0], ["C", "4b", 0.5, 0.5, 0.5]], "relaxed_in": "vdW-DF2", "starting_structure": "a measured one from the Crystallography Open Database", "before_relaxation": {"space_group": "Fm-3m", "cell": {"a": 4.328}, "sites": [["Ti", "4a", 0, 0, 0], ["C", "4b", 0.5, 0.5, 0.5]]}}, "measured": ["Measured at an unlisted temperature: a = 4.328 Å (Acta Chemica Scandinavica A 32, 89, 1978; COD 9012564). The relaxed volume is 5.5% larger."], "notes_on_the_results": {"notes": ["Relaxed TiC: space group Fm-3m, 2 atoms in the primitive cell, 10.70 Å³ per atom, 4.65 g/cm³", "Neighbours: Ti has 6 C at 2.20 Å and 12 Ti at 3.12 Å [TiC₆ octahedron]. C has 6 Ti at 2.20 Å.", "Formation energy: −0.774 eV per atom, from hcp Ti (space group P6_3/mmc) and graphite (space group P6_3/mmc).", "Magnetism: no moments. No lower state came from starting with parallel spins.", "Band gap (vdW-DF2): none, so it is a metal. Its electrons could fill whole bands, but these overlap the next by at least 1.06 eV. The density of states at the Fermi level, averaged over about 0.1 eV, is 0.14 per eV per atom."]}, "run_times": {"this_calculation": ["VASP, vdW-DF2 single point, 3 runs (2 atoms, light settings): from 14 s (12×12×12 k-mesh) to 20 s (12×12×12 k-mesh, spin-polarised) on 16 vCPUs, summing to 51 s.", "The learned potential PET-OMat, finite-difference Hessian to precondition DFT's relaxation, 2 runs (2 atoms): 9 to 10 s each on 4 vCPUs (AMD EPYC).", "VASP, vdW-DF2 relaxation, 2 runs (2 atoms): 44 s (13×13×13 k-mesh, 4 steps) and 48 s (17×17×17 k-mesh, 3 steps) on 16 vCPUs (Intel Xeon).", "VASP, vdW-DF2 single point with band energies (2 atoms, 2,000 k-points, bands at 177 k-points): 26 s on 16 vCPUs (AMD EPYC).", "Together these used 46 vCPU-minutes."]}}